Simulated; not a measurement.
{"series": "Core levels after adsorption of the hydrides of Si, P, S and Cl on bare Si(100), with buckled dimers (p(2×2))", "what_changes": "the element", "about": "These values are gathered from the members' own records, and the series may have further members that aren't given here. A pair of members is compared in the methods that have both. The methods disagree on it if two put it in opposite orders, each by more than any stated margin, and it's otherwise too close to tell if one is within that margin. Signs are counted likewise. A percentage is null where the mean size is within the margin. Agreement between methods doesn't show that they're right.", "quantities": [{"quantity": "shift of the named atom's line from the free molecule's, in eV", "methods_and_checks": ["Plane-wave PAW DFT in VASP 6.6.1, as the difference of total energies with and without a core hole, corrected on a surface for the hole's periodic images. Each functional takes the same structure, which r²SCAN+rVV10 in our DFT code relaxed, mostly from a learned potential's proposal. Each element's binding energies are tied to one measured line, so the functionals' agreement on their size shows little, and it's their changes between members that test them. The runs have a frozen core, and on our test molecules r²SCAN's 2p shifts of Al, Si, P and S were on average 6 to 7% larger than all-electron PySCF's, by up to 0.6 eV, and some metals' were off by as large a share or more. A small shift whose initial- and final-state parts nearly cancel can be off by a larger one. A member with unlike atoms of an element gives the sort that its note names. Unless the quantity names an element, that atom can be of another element from one member to the next, as the one that binds comes first. Outside metals each face has its own zero, its vacuum level, so a change of binding energy between faces includes that of their potentials, and spectra wouldn't show it as it stands. Members can differ in their site and coverage, and their own records have the known errors."], "members": [{"member": "PH3", "note": "2p3/2 of P in PH3, bonded to 3 H, and to Si of the surface; counted from free PH3's P bonded to 3 H; its sort is unchecked against measurements", "r²SCAN": -0.06, "HSE06": -0.02, "PBEsol": -0.29}, {"member": "H2S", "note": "2p3/2 of S in H2S, bonded to 2 H, and to Si of the surface; counted from free H2S's S bonded to 2 H; its sort is unchecked against measurements", "r²SCAN": -0.65, "HSE06": -0.56, "PBEsol": -0.84}], "agreement": {"margin": 0.1, "all methods": {"on_each_member's_sign": {"agree": 1, "disagree": 0, "too_close_to_tell": 1}, "on_each_pair's_order": {"agree": 1, "disagree": 0}}, "HSE06 against r²SCAN": {"on_each_member's_sign": {"agree": 1, "disagree": 0, "too_close_to_tell": 1}, "on_each_pair's_order": {"agree": 1, "disagree": 0}, "mean_difference": 0.065, "mean_absolute_difference_as_percent_of_the_mean_size": 18.3, "mean_absolute_difference_in_changes_between_members_as_percent_of_their_mean_size": 8.5}, "PBEsol against r²SCAN": {"on_each_member's_sign": {"agree": 1, "disagree": 0, "too_close_to_tell": 1}, "on_each_pair's_order": {"agree": 1, "disagree": 0}, "mean_difference": -0.21, "mean_absolute_difference_as_percent_of_the_mean_size": 59.2, "mean_absolute_difference_in_changes_between_members_as_percent_of_their_mean_size": 6.8}}}, {"quantity": "shift from the substrate's own line, of a surface atom that the species has changed, in eV", "methods_and_checks": ["Plane-wave PAW DFT in VASP 6.6.1, as the difference of total energies with and without a core hole, corrected on a surface for the hole's periodic images. Each functional takes the same structure, which r²SCAN+rVV10 in our DFT code relaxed, mostly from a learned potential's proposal. Each element's binding energies are tied to one measured line, so the functionals' agreement on their size shows little, and it's their changes between members that test them. The runs have a frozen core, and on our test molecules r²SCAN's 2p shifts of Al, Si, P and S were on average 6 to 7% larger than all-electron PySCF's, by up to 0.6 eV, and some metals' were off by as large a share or more. A small shift whose initial- and final-state parts nearly cancel can be off by a larger one. A member with unlike atoms of an element gives the sort that its note names. Unless the quantity names an element, that atom can be of another element from one member to the next, as the one that binds comes first. Outside metals each face has its own zero, its vacuum level, so a change of binding energy between faces includes that of their potentials, and spectra wouldn't show it as it stands. Members can differ in their site and coverage, and their own records have the known errors."], "members": [{"member": "PH3", "note": "2p3/2 of surface Si bonded to 3 Si, and to P of the species; its sort is unchecked against measurements", "r²SCAN": 0.59, "HSE06": 0.6, "PBEsol": 0.56}, {"member": "H2S", "note": "2p3/2 of surface Si bonded to 3 Si, and to S of the species; its sort is unchecked against measurements", "r²SCAN": 0.69, "HSE06": 0.74, "PBEsol": 0.65}], "agreement": {"margin": 0.1, "all methods": {"on_each_member's_sign": {"agree": 2, "disagree": 0}, "on_each_pair's_order": {"agree": 0, "disagree": 0, "too_close_to_tell": 1}}, "HSE06 against r²SCAN": {"on_each_member's_sign": {"agree": 2, "disagree": 0}, "on_each_pair's_order": {"agree": 0, "disagree": 0, "too_close_to_tell": 1}, "mean_difference": 0.03, "mean_absolute_difference_as_percent_of_the_mean_size": 4.7, "mean_absolute_difference_in_changes_between_members_as_percent_of_their_mean_size": null}, "PBEsol against r²SCAN": {"on_each_member's_sign": {"agree": 2, "disagree": 0}, "on_each_pair's_order": {"agree": 0, "disagree": 0, "too_close_to_tell": 1}, "mean_difference": -0.035, "mean_absolute_difference_as_percent_of_the_mean_size": 5.5, "mean_absolute_difference_in_changes_between_members_as_percent_of_their_mean_size": null}}}]}